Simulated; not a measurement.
{"series": "MoOCl* → MoO* + Cl* on Mo₃Si(110)", "what_changes": "the layer that covers the face", "about": "These values are gathered from the members' own records, and the series may have further members that aren't given here. A pair of members is compared in the methods that have both. The methods disagree on it if two put it in opposite orders, each by more than any stated margin, and it's otherwise too close to tell if one is within that margin. Signs are counted likewise. A percentage is null where the mean size is within the margin. Agreement between methods doesn't show that they're right.", "quantities": [{"quantity": "the top above the reactants, in eV", "methods_and_checks": ["Plane-wave PAW DFT. rev-vdW-DF2 made the structures and vibrations, from starts that learned potentials proposed, and r²SCAN+rVV10, optB88-vdW and RPBE are single points on those structures. optB88-vdW is close kin to rev-vdW-DF2, so their agreement shows little. RPBE has no dispersion, so it binds large fragments too weakly, to the slab and to each other. A star marks what is adsorbed. Energies are electronic, with no zero-point energy unless they say so. PET-MAD ran with D3 dispersion. A covered cell keeps its whole layer, and no barrier to getting through that is counted. Against 15 barriers of small molecules on Ru, Rh, Ir and NiAl, derived from measurements (three are those of functionals that match molecular beams, one of them RPBE), the mean absolute error was 0.41 eV (46% of the mean size) in rev-vdW-DF2, 0.50 (55%) in r²SCAN+rVV10, 0.35 (39%) in optB88-vdW and 0.16 (18%) in RPBE. On average rev-vdW-DF2 put the 7 from the gas 0.56 eV (77%) too low, the 5 splittings on the surface 0.29 eV (31%) too low and the 3 recombinations 0.28 eV (22%) too high. In rev-vdW-DF2, 29 differences between them of over 0.2 eV (0.87 on average) were 58% off, and 86% had the right sign. So rev-vdW-DF2 missed our pass mark (0.2 eV and 25%, with differences under 50% off and 85% right in sign). RPBE met it. Trends between faces are barely tested. No measured case had a halogen, a precursor or a large ligand, or was on Mo or a silicide. That check is of clean faces. Among spectators only two values were checked, water's binding among O on Ru and CO's barrier to burning among O on Rh (with 0.44 of a layer, against the measured 0.5), and the mean absolute error was 0.18 eV (20% of the mean size) in rev-vdW-DF2, 0.33 (37%) in r²SCAN+rVV10, 0.18 (21%) in optB88-vdW and 0.27 (30%) in RPBE. These are too few for a pass."], "members": [{"member": "none", "r²SCAN+rVV10": 0.97, "optB88-vdW": 0.89, "RPBE": 1.02}, {"member": "O*, 16 in the cell, or 11.8 a nm²", "note": "Its own record lists doubts. ", "rev-vdW-DF2": 1.67, "r²SCAN+rVV10": 1.74, "optB88-vdW": 1.66, "RPBE": 1.98}, {"member": "Si*, 20 in the cell, or 14.8 a nm²", "note": "Its own record lists doubts. ", "rev-vdW-DF2": 0.45, "r²SCAN+rVV10": 0.46, "optB88-vdW": 0.47, "RPBE": 0.39}]}]}